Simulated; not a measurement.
{"material": "amorphous SiO₂/largely crystalline HfO₂ with an oxide layer of 50% In and 50% U", "family": "dipole layers between amorphous silica and largely crystalline hafnia", "design": {"dopant": "U", "codopant": "In", "share": 50}, "added_cations_1e14_per_cm2": {"In": 3.63, "U": 3.63}, "method": "Learned potentials made this structure. NEP89 quenched the two films, and PET-MAD relaxed them, and then, with every mass set to 25 u, melted the middle of the stack at 5000 K, held it at 3200 K for 4.5 ps, cooled it to 1400 K in 9 ps and then to 100 K, and relaxed it. r²SCAN at 500 eV (PAW, Γ point, dipole correction) then relaxed it for up to 12 steps, towards 0.12 eV/Å. Atoms tagged 0 stayed where the potentials put them, and those tagged 2 moved as one body. The undoped stacks' and crystalline oxides' values were calculated beforehand in the DFT code, with the same PAW files. A threshold shift is the vacuum step of a blank, which is the same stack with a layer of HfO₂, less this stack's.", "check_against_measurements": "This method missed its check: for six elements, differences between mean shifts were 0.32 V off, where 0.25 was allowed and predicting no change gives 0.44. That supports a large change's direction, and not its size. The other quantities are unchecked. No measured shift was compared for In. No measured shift was compared for U.", "limits": "There is no silicon channel, gate metal or fixed charge, and the layer was put at the interface by hand. The potentials have no explicit long-range electrostatics. PET-MAD's energies favour large dipoles more than r²SCAN's do, so it probably exaggerates differences between layers. The slab's free faces can set its gap. The melt's height is fixed by an assumed volume for each oxide, which the added thickness mostly repeats.", "note": "This is one small glass. Its step scatters from glass to glass by 0.6 to 1.2 V, depending on the layer, so only the mean of many is a prediction. A state's shares are as the DFT code divides it among the atoms, and another division would give other shares.", "zero_of_the_shifts": "The blank only adds HfO₂ to HfO₂, which should shift nothing, yet its vacuum step lies 0.26 ± 0.05 V from that of the stack with no layer, for an unknown cause. So the zero of these shifts is unsure by about that much, and those from the blank were mostly more negative than the measured ones. This layer's mean shift is negative from the blank and positive from the stack with no layer, so the calculation doesn't show which way it moves a threshold.", "threshold_shift_of_all_cells_V": {"mean": -0.14, "standard_error": 0.062, "cells": 125, "mean_from_the_stack_with_no_layer": 0.115}, "r2SCAN": {"vacuum_step_hafnia_less_silica_eV": -1.275, "slab_gap_eV": 1.162, "highest_filled_state_shares": {"O": 0.95, "Si": 0.0, "Hf": 0.04, "In": 0.0, "U": 0.01}, "lowest_empty_state_shares": {"O": 0.15, "Si": 0.0, "Hf": 0.0, "In": 0.0, "U": 0.85}, "threshold_shift_V": -0.296, "largest_force_left_eV_per_angstrom": 0.101, "dopants": {"In": {"effective_coordination_number": 4.31, "oxygen_bond_angstrom": 2.091, "share_of_its_oxygens_on_Si": 0.41, "share_of_its_oxygens_on_Hf": 0.47}, "U": {"effective_coordination_number": 4.37, "oxygen_bond_angstrom": 2.022, "share_of_its_oxygens_on_Si": 0.21, "share_of_its_oxygens_on_Hf": 0.47}}, "Si_O_Si_bridges": 43, "oxygens_on_one_Si": 10, "O_O_bonds": 0}, "structure_from_the_learned_potentials": {"cell_angstrom": [10.5, 10.5, 30.0], "elements": "O Si Si O O Si Si O O Si O O O O O O Si Si O O O O O Si O O O O O Si O O Si Si Si O O O O O Si O Si O O Si O Si O O O O O O Si Si Si O Si O Si O O O O O Si Si Si O O O O O O O Hf O O Hf Hf O Hf O Hf O O Hf O O O Hf O O Hf O Hf O O Hf O O O O Hf O O O Hf Hf O O O Hf O Hf O Hf O O O Hf O Hf O Hf O O O Hf O O Hf O O Hf O Hf O O O Hf O O O O O O O O O In O O In O O O U O O O U O In U U O In O", "tags": "01110110100100100000110011110000010110001101001101000110001101001101100012212112121121211212222111121122221221122221211121122112121112212211212211111111111111111111111111", "positions_angstrom": [[3.617, 1.126, 7.523], [1.642, 1.33, 10.87], [8.118, 1.027, 12.002], [8.552, 1.369, 10.486], [2.63, 7.328, 5.696], [8.481, 5.191, 13.102], [3.835, 10.077, 12.075], [6.095, 4.151, 5.933], [5.661, 6.525, 11.044], [1.507, 3.139, 6.319], [9.418, 0.23, 6.15], [2.057, 8.186, 10.207], [2.141, 4.634, 6.08], [0.182, 6.115, 6.142], [5.993, 2.778, 10.287], [10.441, 2.784, 5.987], [6.279, 2.517, 6.123], [1.749, 6.162, 6.472], [7.219, 9.412, 7.002], [8.988, 1.961, 8.073], [1.557, 8.081, 12.854], [10.009, 1.101, 16.094], [2.459, 2.173, 5.422], [8.832, 9.543, 7.103], [9.459, 0.96, 12.956], [4.419, 8.852, 11.116], [8.208, 7.743, 10.583], [2.505, 5.908, 11.651], [9.32, 8.074, 6.706], [2.61, 7.685, 8.792], [4.846, 8.746, 6.463], [6.202, 2.205, 7.722], [6.778, 5.261, 6.924], [5.991, 6.452, 12.631], [9.443, 6.507, 7.078], [0.482, 0.89, 9.83], [9.145, 3.871, 13.875], [1.699, 2.822, 7.914], [9.465, 6.393, 8.71], [7.808, 2.2, 5.672], [7.969, 8.565, 11.958], [8.844, 5.358, 11.495], [3.26, 8.761, 6.239], [0.161, 6.87, 10.981], [5.09, 1.649, 5.407], [9.194, 1.832, 6.448], [2.942, 1.675, 10.004], [1.633, 7.21, 11.462], [9.324, 9.931, 8.601], [1.224, 2.584, 11.748], [3.969, 6.852, 9.105], [2.619, 8.9, 7.717], [6.53, 4.688, 8.423], [7.418, 10.058, 11.855], [5.518, 2.334, 11.789], [3.077, 2.262, 8.55], [6.088, 8.315, 7.369], [6.265, 6.781, 6.879], [9.264, 6.52, 10.35], [2.202, 0.004, 11.707], [3.602, 1.123, 5.892], [6.933, 7.768, 12.919], [8.343, 5.433, 6.579], [1.749, 6.509, 8.08], [4.626, 6.476, 13.497], [6.849, 5.143, 13.045], [5.746, 3.326, 8.8], [9.47, 0.929, 9.249], [5.0, 7.669, 10.108], [5.972, 8.356, 9.002], [3.092, 10.142, 5.389], [4.138, 3.494, 8.65], [0.505, 8.892, 18.378], [0.316, 7.888, 22.587], [0.365, 9.639, 24.542], [1.622, 2.567, 20.859], [1.731, 9.638, 23.067], [1.925, 3.883, 14.418], [4.447, 1.984, 14.966], [6.98, 2.631, 23.086], [0.311, 8.094, 20.489], [5.568, 0.886, 22.597], [9.036, 4.638, 16.036], [3.966, 7.874, 17.422], [9.571, 4.382, 24.178], [10.043, 8.961, 15.211], [8.424, 9.635, 24.607], [7.712, 6.151, 19.112], [3.21, 5.947, 15.674], [8.091, 4.381, 22.799], [6.404, 8.018, 18.845], [6.98, 6.132, 23.085], [3.166, 9.636, 24.602], [8.425, 6.135, 24.607], [1.73, 2.637, 23.064], [8.468, 9.23, 17.317], [4.956, 9.628, 18.006], [4.356, 9.553, 19.977], [9.142, 4.782, 19.507], [6.983, 9.633, 23.081], [1.488, 9.657, 20.975], [6.747, 9.621, 21.021], [5.61, 2.631, 24.558], [5.564, 4.38, 22.599], [1.73, 6.138, 23.067], [2.846, 7.888, 22.783], [8.485, 3.204, 17.223], [8.094, 7.883, 22.794], [9.57, 7.884, 24.177], [5.255, 7.75, 20.574], [4.102, 6.245, 20.255], [5.565, 7.876, 22.599], [8.424, 2.631, 24.611], [9.572, 0.884, 24.176], [5.61, 6.129, 24.558], [0.1, 0.867, 20.5], [0.314, 4.386, 22.586], [5.492, 0.868, 20.517], [6.653, 4.363, 18.98], [0.342, 5.012, 16.389], [0.367, 2.637, 24.543], [2.644, 2.281, 18.753], [6.908, 2.274, 20.781], [4.313, 4.385, 24.179], [5.609, 9.633, 24.548], [2.174, 4.303, 16.543], [1.084, 6.195, 20.826], [2.848, 0.885, 22.781], [6.81, 6.38, 20.93], [4.313, 7.884, 24.179], [1.136, 0.911, 18.759], [3.691, 3.94, 17.922], [8.146, 2.899, 19.2], [2.844, 4.39, 22.783], [0.366, 6.135, 24.544], [8.011, 9.49, 19.373], [0.319, 0.891, 22.585], [4.314, 0.884, 24.178], [9.615, 2.65, 20.59], [4.944, 9.692, 15.952], [8.097, 0.883, 22.791], [0.436, 4.278, 20.357], [3.167, 2.636, 24.594], [3.167, 6.138, 24.599], [9.03, 7.595, 19.6], [8.819, 6.215, 14.358], [6.204, 7.418, 15.589], [9.438, 8.7, 12.641], [8.206, 6.144, 17.065], [6.979, 2.045, 12.514], [9.467, 9.685, 20.816], [8.291, 7.806, 15.772], [2.113, 9.819, 16.012], [3.799, 0.739, 17.799], [4.746, 4.414, 19.725], [4.221, 2.38, 20.09], [3.712, 9.698, 13.642], [1.375, 0.888, 14.11], [3.312, 0.727, 15.518], [9.055, 0.791, 18.922], [6.425, 0.337, 18.753], [2.128, 2.274, 16.597], [4.277, 7.635, 15.502], [4.633, 3.467, 12.443], [3.26, 4.749, 13.113], [10.456, 10.288, 17.232], [0.459, 9.717, 13.52], [1.31, 3.908, 18.611], [0.368, 2.713, 13.566], [4.745, 0.884, 11.821]]}, "structure_after_r2SCAN": {"cell_angstrom": [10.5, 10.5, 30.0], "elements": "O Si Si O O Si Si O O Si O O O O O O Si Si O O O O O Si O O O O O Si O O Si Si Si O O O O O Si O Si O O Si O Si O O O O O O Si Si Si O Si O Si O O O O O Si Si Si O O O O O O O Hf O O Hf Hf O Hf O Hf O O Hf O O O Hf O O Hf O Hf O O Hf O O O O Hf O O O Hf Hf O O O Hf O Hf O Hf O O O Hf O Hf O Hf O O O Hf O O Hf O O Hf O Hf O O O Hf O O O O O O O O O In O O In O O O U O O O U O In U U O In O", "tags": "01110110100100100000110011110000010110001101001101000110001101001101100012212112121121211212222111121122221221122221211121122112121112212211212211111111111111111111111111", "positions_angstrom": [[3.617, 1.126, 7.523], [1.657, 1.269, 10.802], [8.147, 0.955, 11.996], [8.588, 1.345, 10.496], [2.63, 7.328, 5.696], [8.453, 5.026, 12.965], [3.826, 10.038, 11.954], [6.095, 4.151, 5.933], [5.771, 6.527, 10.976], [1.507, 3.139, 6.319], [9.418, 0.23, 6.15], [1.979, 8.095, 10.206], [2.141, 4.634, 6.08], [0.182, 6.115, 6.142], [6.001, 2.786, 10.293], [10.441, 2.784, 5.987], [6.279, 2.517, 6.123], [1.749, 6.162, 6.472], [7.219, 9.412, 7.002], [8.988, 1.961, 8.073], [1.626, 7.941, 12.855], [10.119, 0.616, 15.713], [2.459, 2.173, 5.422], [8.832, 9.543, 7.103], [9.488, 0.876, 12.947], [4.401, 8.789, 11.061], [8.293, 7.681, 10.576], [2.599, 5.818, 11.597], [9.32, 8.074, 6.706], [2.61, 7.685, 8.792], [4.846, 8.746, 6.463], [6.202, 2.205, 7.722], [6.778, 5.261, 6.924], [6.068, 6.432, 12.556], [9.443, 6.507, 7.078], [0.509, 0.872, 9.748], [9.059, 3.676, 13.72], [1.699, 2.822, 7.914], [9.465, 6.393, 8.71], [7.808, 2.2, 5.672], [8.082, 8.52, 11.929], [8.755, 5.202, 11.356], [3.26, 8.761, 6.239], [0.175, 6.62, 11.07], [5.09, 1.649, 5.407], [9.194, 1.832, 6.448], [2.979, 1.636, 9.984], [1.65, 7.077, 11.448], [9.324, 9.931, 8.601], [1.249, 2.544, 11.658], [3.969, 6.852, 9.105], [2.619, 8.9, 7.717], [6.53, 4.688, 8.423], [7.462, 9.981, 11.834], [5.537, 2.268, 11.771], [3.077, 2.262, 8.55], [6.088, 8.315, 7.369], [6.265, 6.781, 6.879], [9.29, 6.414, 10.333], [2.21, -0.082, 11.599], [3.602, 1.123, 5.892], [7.078, 7.694, 12.926], [8.343, 5.433, 6.579], [1.749, 6.509, 8.08], [4.646, 6.514, 13.326], [6.821, 5.075, 12.994], [5.746, 3.326, 8.8], [9.479, 0.924, 9.234], [5.022, 7.639, 10.078], [5.972, 8.356, 9.002], [3.092, 10.142, 5.389], [4.138, 3.494, 8.65], [0.495, 8.493, 18.169], [0.323, 7.522, 22.33], [0.372, 9.273, 24.285], [1.624, 2.21, 20.584], [1.738, 9.272, 22.81], [1.852, 3.64, 14.311], [4.57, 1.771, 14.958], [6.986, 2.265, 22.829], [0.287, 7.723, 20.24], [5.575, 0.52, 22.34], [9.037, 4.344, 15.847], [3.833, 7.568, 17.147], [9.578, 4.016, 23.921], [10.053, 8.557, 15.042], [8.43, 9.269, 24.35], [7.672, 5.79, 18.865], [3.234, 5.605, 15.344], [8.098, 4.015, 22.542], [6.35, 7.668, 18.584], [6.986, 5.766, 22.828], [3.173, 9.27, 24.345], [8.432, 5.769, 24.35], [1.737, 2.271, 22.808], [8.457, 8.877, 17.061], [4.94, 9.266, 17.806], [4.34, 9.2, 19.744], [9.111, 4.438, 19.281], [6.99, 9.267, 22.824], [1.467, 9.292, 20.705], [6.734, 9.252, 20.762], [5.616, 2.265, 24.301], [5.571, 4.014, 22.342], [1.736, 5.772, 22.81], [2.852, 7.522, 22.526], [8.573, 2.853, 16.986], [8.101, 7.517, 22.537], [9.576, 7.518, 23.92], [5.229, 7.391, 20.348], [4.072, 5.895, 20.033], [5.572, 7.51, 22.342], [8.431, 2.265, 24.354], [9.578, 0.518, 23.919], [5.617, 5.763, 24.301], [0.098, 0.491, 20.257], [0.321, 4.02, 22.329], [5.504, 0.511, 20.289], [6.635, 3.983, 18.74], [0.324, 4.796, 16.245], [0.374, 2.271, 24.286], [2.628, 1.98, 18.579], [6.913, 1.906, 20.524], [4.32, 4.019, 23.923], [5.616, 9.267, 24.292], [2.154, 4.062, 16.404], [1.063, 5.835, 20.564], [2.855, 0.519, 22.524], [6.774, 6.014, 20.67], [4.32, 7.518, 23.923], [1.137, 0.553, 18.489], [3.669, 3.642, 17.793], [8.15, 2.551, 18.944], [2.851, 4.024, 22.526], [0.372, 5.769, 24.287], [7.994, 9.118, 19.133], [0.326, 0.525, 22.328], [4.321, 0.518, 23.921], [9.612, 2.278, 20.324], [4.89, 9.399, 15.747], [8.103, 0.517, 22.534], [0.399, 3.934, 20.122], [3.174, 2.27, 24.337], [3.174, 5.772, 24.342], [8.99, 7.231, 19.357], [8.908, 6.036, 14.175], [6.063, 7.132, 15.47], [9.584, 8.731, 12.521], [8.099, 5.796, 16.822], [6.986, 1.952, 12.504], [9.449, 9.325, 20.566], [8.154, 7.477, 15.542], [1.97, 9.509, 15.615], [3.742, 0.382, 17.577], [4.779, 4.049, 19.62], [4.225, 2.003, 19.881], [3.719, 9.634, 13.515], [1.517, 0.802, 13.888], [3.338, 0.541, 15.364], [9.071, 0.398, 18.645], [6.409, -0.022, 18.494], [2.148, 2.022, 16.393], [4.15, 7.429, 15.232], [4.646, 3.349, 12.506], [3.194, 4.585, 13.067], [10.456, 9.903, 17.038], [0.567, 9.567, 13.647], [1.262, 3.564, 18.374], [0.306, 2.547, 13.425], [4.775, 0.814, 11.73]]}, "run_times": ["melt and quench of 2 cells with the learned potential PET-MAD, 64 runs (170 atoms): 2,720 to 5,560 s each on 4 vCPUs (AMD EPYC, Intel Xeon).", "r²SCAN relaxation, 128 runs (170 atoms): 458 to 3,159 s each on 16 vCPUs (AMD EPYC, Intel Xeon).", "HSE06 single point, 4 runs (170 atoms): 828 to 1,350 s each on 16 vCPUs (AMD EPYC, Intel Xeon)."]}